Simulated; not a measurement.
{"formula": "BaCaAuZn", "space_group": "Amm2", "property": "optical response and colour of a metal", "method": {"name": "r²SCAN", "program": "dft", "known_error": "In our tests on 21 metals, its reflectance near 633 nm missed the measured one by 4 percentage points in the median, but by 19 to 28 in copper, TiN and AuAl₂, and in an earlier test by 38 in VN."}, "notes": ["The spectrum is that of independent particles, without local fields or spin–orbit coupling. The free electrons' damping isn't calculated, but taken as 0.1 eV. The transitions between bands are smeared by 0.1 eV, and their lifetimes, which would smooth peaks and dips, are left out.", "A reflectance is a flat surface's at normal incidence, and the colour is that of its mirror reflection in daylight. They and ε are means over polarisations. The film is free-standing and has that mean ε, and the sunlight is AM1.5G. The sphere is far smaller than the wavelength, and a value for a range is a mean over photon energy.", "r²SCAN puts the filled d bands of Au too high, so any transitions from them begin too low, in a true metal by some tenths of an eV.", "The lowest plasmon is taken as the first energy at which ε₁ rises through zero with an ε₂ under 2, or under 5 if that zero is sharp. The strongest peak of energy loss can lie far higher."], "structure": {"cell": {"a": 4.48, "b": 4.495, "c": 12.148}, "sites": [["Ba", "2a", 0, 0, 0], ["Ca", "2b", 0.5, 0, 0.2823], ["Au", "2a", 0, 0, 0.7198], ["Zn", "2b", 0.5, 0, 0.6038]], "relaxed_in": "r²SCAN", "starting_structure": "a calculated one from the Alexandria database"}, "values": {"unscreened_plasma_energy_of_free_electrons_eV": 3.49, "least_unscreened_plasma_energy_over_polarisations_eV": 2.51, "polarisation_of_plasmon_and_onset": "along a", "lowest_plasmon_eV": 7.77, "interband_onset_eV": null, "reflectance_percent": {"450 nm": 46, "550 nm": 59, "633 nm": 59, "650 nm": 60}, "permittivity_at_633_nm": {"ε1": -6.6, "ε2": 9.9}, "interband_ε2": {"0.5 eV": 68, "0.75 eV": 53, "1 eV": 33, "1.25 eV": 20, "1.5 eV": 13, "2 eV": 9.4, "3 eV": 5.4, "5 eV": 4.2}, "plasmonic_quality_−ε1/ε2_at_633_nm": 0.67, "colour_CIELAB": {"L*": 80, "a*": -3, "b*": 9, "C*": 10}, "sunlight_absorbed_by_an_opaque_piece_percent": 37, "daylight_through_a_10_nm_film_percent": 43, "width_of_hyperbolic_range_eV": 0.0, "absorption_of_a_small_sphere_in_water_um2_per_um3": {"400 to 700 nm": 37, "700 to 1350 nm": 7.1}, "mean_interband_ε2_from_800_to_2500_nm": 35}, "ground_state": {"method": "r²SCAN", "program": "dft", "energy_above_hull_meV_per_atom": 62, "magnetic_order": "none"}, "notes_on_the_results": {"notes": ["The free electrons' plasma energy is 3.49 eV (4.1 along a, 3.7 along b and 2.5 along c). The plasmon is given for light polarised along a, where the crystal conducts best. With the transitions between bands, the lowest plasmon lies at 7.77 eV, where that polarisation's ε₁ rises through zero and ε₂, with the free electrons' part, is 1.2. By axis, the lowest plasmons are: 7.77 eV along a, none under 8 eV (a zero at 3.62 eV is too damped) along b and 7.86 eV (a zero at 0.28 eV is too damped) along c.", "Up to 8 eV, the mean ε₂ of the transitions between bands has local peaks of 69 at 0.5 eV and 4.5 at 4.7 eV. For light polarised along a, the ε₂ of the transitions between bands is already over 1 at 0.3 eV, the lowest energy that is looked at, so no onset is given. A clear window, in which it stays under 1 just above the plasmon, is looked for only where the plasmon lies under 5 eV.", "At 633 nm, by axis, ε is −9.7 + 12i along a, −5.3 + 9.2i along b and −4.9 + 8.0i along c. Depending on the polarisation, it reflects 66% along a, 56% along b and 55% along c, a contrast of 10 points by the unrounded values.", "Between 0.5 and 5 eV, a small sphere of it in water absorbs with its most prominent peak at 3.40 eV, where its cross-section for each volume is 88 μm² per μm³ and ε is −3.2 + 2.7i for the polarisation that absorbs most. The sphere's plasmon needs ε₁ near −3.5 and a small ε₂.", "From 3.62 eV to 5.17 eV, ε₁ is negative for one polarisation and positive for another, and that is the widest of several such stretches. But to count as hyperbolic it has to be larger in size than ε₂ in both, and no such range is 0.05 eV wide. Within that stretch it comes nearest at 3.77 eV, where ε is −1.3 + 2.5i along a, 0.94 + 1.9i along b and 0.46 + 4.5i along c."]}, "run_times": {"this_property": ["r²SCAN single point with independent-particle optics (4 atoms, 480 k-points, 240-point k-mesh for the optics, 71 bands, k·p interpolation between the k-points): 56 s on 4 vCPUs (AMD EPYC)."]}}